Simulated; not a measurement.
{"formula": "Sr4CaCr2O6S2", "space_group": "P-4m2", "property": "altermagnetism and spin splitting", "method": {"name": "r²SCAN", "program": "dft", "known_error": "Its classing of a given order agreed with a second analysis for all 137 antiferromagnets in our tests, so it is as sure as the calculated order and structure."}, "notes": ["These values belong to the calculated collinear order, which may well not be the real one, and another order would have others.", "In the calculated order, spins are opposed in all of the Cr–Cr pairs at 3.91 Å and in none at 5.53 Å. The real crystal's pattern can be another.", "The remaining notes are on the crystal's structure and ground state.", "r²SCAN can choose the wrong magnetic order, or give one to a crystal that really has none."], "caution": "The crystal's structure or ground state is in some doubt; see the notes after the results.", "structure": {"cell": {"a": 3.913, "c": 16.397}, "sites": [["Sr", "2g", 0, 0.5, 0.2062], ["Sr", "2g", 0, 0.5, 0.4179], ["Ca", "1a", 0, 0, 0], ["Cr", "2g", 0, 0.5, 0.6817], ["O", "2e", 0, 0, 0.3034], ["O", "2f", 0.5, 0.5, 0.3036], ["O", "2g", 0, 0.5, 0.5671], ["S", "2g", 0, 0.5, 0.8857]], "relaxed_in": "r²SCAN", "starting_structure": "a calculated one from the Materials Project"}, "values": {"is_altermagnet": false, "largest_spin_moment_within_a_sphere_μB": 2.24, "best_other_order_less_best_altermagnet_meV_per_magnetic_atom": -3.1}, "ground_state": {"method": "r²SCAN", "program": "dft", "energy_above_hull_meV_per_atom": 80, "magnetic_order": "antiferromagnetic"}, "notes_on_the_results": {"notes": ["It isn't an altermagnet, since a translation takes one spin's atoms to the other's, which makes the two spins' bands the same at every k-point. Of the orders that were searched, the best altermagnet lies 3.1 meV per Cr higher. That compares the best order of each sort on the structure and k-points of the search's rougher runs, and so leaves out what each gains by relaxing.", "The remaining notes are on the crystal's structure and ground state.", "Without a U, the gap in r²SCAN of a compound with moments on an open d shell can be several times too narrow."]}}